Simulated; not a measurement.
{"formula": "Mg3Pd4Cu", "space_group": "R-3m", "property": "optical response and colour of a metal", "method": {"name": "r²SCAN", "program": "dft", "known_error": "In our tests on 21 metals, its reflectance near 633 nm missed the measured one by 4 percentage points in the median, but by 19 to 28 in copper, TiN and AuAl₂, and in an earlier test by 38 in VN."}, "notes": ["The spectrum is that of independent particles, without local fields or spin–orbit coupling. The free electrons' damping isn't calculated, but taken as 0.1 eV. The transitions between bands are smeared by 0.1 eV, and their lifetimes, which would smooth peaks and dips, are left out.", "A reflectance is a flat surface's at normal incidence, and the colour is that of its mirror reflection in daylight. They and ε are means over polarisations. The film is free-standing and has that mean ε, and the sunlight is AM1.5G. The sphere is far smaller than the wavelength, and a value for a range is a mean over photon energy.", "The lowest plasmon is taken as the first energy at which ε₁ rises through zero with an ε₂ under 2, or under 5 if that zero is sharp. The strongest peak of energy loss can lie far higher. Over 8 eV ε₁ often grazes zero, so the plasmon can be many eV wide, and another zero could have counted. Its energy hasn't been tested against measurement."], "structure": {"cell": {"a": 4.381, "c": 21.501}, "sites": [["Mg", "3a", 0, 0, 0], ["Mg", "6c", 0, 0, 0.2475], ["Pd", "6c", 0, 0, 0.1257], ["Pd", "6c", 0, 0, 0.3763], ["Cu", "3b", 0, 0, 0.5]], "relaxed_in": "r²SCAN", "starting_structure": "a calculated one from the Alexandria database"}, "values": {"unscreened_plasma_energy_of_free_electrons_eV": 5.84, "polarisation_of_plasmon_and_onset": "none, as they are those of the mean ε", "lowest_plasmon_eV": 15.03, "interband_onset_eV": null, "reflectance_percent": {"450 nm": 56, "550 nm": 61, "633 nm": 63, "650 nm": 64}, "permittivity_at_633_nm": {"ε1": -8.6, "ε2": 13}, "interband_ε2": {"0.5 eV": 84, "0.75 eV": 38, "1 eV": 22, "1.25 eV": 13, "1.5 eV": 14, "2 eV": 13, "3 eV": 7.2, "5 eV": 4.8}, "plasmonic_quality_−ε1/ε2_at_633_nm": 0.64, "colour_CIELAB": {"L*": 82, "a*": 0, "b*": 5, "C*": 5}, "sunlight_absorbed_by_an_opaque_piece_percent": 30, "daylight_through_a_10_nm_film_percent": 33, "width_of_hyperbolic_range_eV": 0.0, "absorption_of_a_small_sphere_in_water_um2_per_um3": {"400 to 700 nm": 26, "700 to 1350 nm": 5.2}, "mean_interband_ε2_from_800_to_2500_nm": 29}, "ground_state": {"method": "r²SCAN", "program": "dft", "energy_above_hull_meV_per_atom": 5, "magnetic_order": "none"}, "notes_on_the_results": {"notes": ["The free electrons' plasma energy is 5.84 eV (5.9 across c and 5.8 along c). The mean ε₁ first rises through zero at 6.96 eV, but with an ε₂ of 2.2 that is too damped to count as a plasmon. With such a loss a zero counts only if its width is under a fifth of its energy, and this one's width is 4.10 eV. The lowest zero that is sharp, or has little loss, is the plasmon at 15.03 eV.", "The mean ε₂ of the transitions between bands is already over 1 at 0.3 eV, the lowest energy that is looked at, so no onset is given. A clear window, in which it stays under 1 just above the plasmon, is looked for only where the plasmon lies under 5 eV.", "At 633 nm, depending on the polarisation, it reflects 64% across c and 62% along c, a contrast of 2 points.", "The absorption of a small sphere of it in water has no strong, clear peak between 0.5 and 5 eV, but rises to 97 μm² per μm³ by 5 eV. The sphere's plasmon needs ε₁ near −3.5 and a small ε₂."]}, "run_times": {"this_property": ["r²SCAN single point with independent-particle optics (8 atoms, 500 k-points, 57 empty bands): 60 min on 4 vCPUs (AMD EPYC)."]}}